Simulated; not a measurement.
{"material": "amorphous SiO₂/largely crystalline HfO₂ with an oxide layer of Sn, at 3.6×10¹⁴ cations/cm²", "family": "thinner and thicker dipole layers between amorphous silica and largely crystalline hafnia", "design": {"dopant": "Sn", "codopant": null, "share": 50, "cations": 4}, "added_cations_1e14_per_cm2": {"Sn": 3.63}, "method": "Learned potentials made this structure. NEP89 quenched the two films, and PET-MAD relaxed them, and then, with every mass set to 25 u, melted the middle of the stack at 5000 K, held it at 3200 K for 4.5 ps, cooled it to 1400 K in 9 ps and then to 100 K, and relaxed it. r²SCAN at 500 eV (PAW, Γ point, dipole correction) then relaxed it for up to 12 steps, towards 0.12 eV/Å. Atoms tagged 0 stayed where the potentials put them, and those tagged 2 moved as one body. The undoped stacks' and crystalline oxides' values were calculated beforehand in the DFT code, with the same PAW files. A threshold shift is the vacuum step of a blank, which is the same stack with a layer of HfO₂, less this stack's. The blank's layer has as many cations as this one. What HSE06 adds to the blank is taken from a blank with eight. No cell was tested for whether bonds still join the silica to the hafnia.", "check_against_measurements": "At this dose the method failed its check. With La, Al and Y, mean shifts from the blank were 0.165 V off, where predicting no shift gives 0.166, though the three came out in the measured order. From the stack with no layer, which wasn't the check's zero, they were 0.05 V off. The measured values were interpolated or scaled from other doses, and the other elements and quantities are unchecked at this one. No measured shift was compared for Sn.", "limits": "There is no silicon channel, gate metal or fixed charge, and the layer was put at the interface by hand. The potentials have no explicit long-range electrostatics. PET-MAD's energies favour large dipoles more than r²SCAN's do, so it probably exaggerates differences between layers. The slab's free faces can set its gap. The melt's height is fixed by an assumed volume for each oxide, which the added thickness mostly repeats.", "note": "This is one small glass. Its step scatters from glass to glass by 0.6 to 1.2 V, depending on the layer, so only the mean of many is a prediction. A state's shares are as the DFT code divides it among the atoms, and another division would give other shares.", "zero_of_the_shifts": "The blank only adds HfO₂ to HfO₂, which should shift nothing, yet its vacuum step lies 0.21 ± 0.05 V from that of the stack with no layer, for an unknown cause. So the zero of these shifts is unsure by about that much, and those from the blank were mostly more negative than the measured ones. This layer's mean shift is negative from the blank and positive from the stack with no layer, so the calculation doesn't show which way it moves a threshold.", "threshold_shift_of_all_cells_V": {"mean": -0.082, "standard_error": 0.066, "cells": 118, "mean_from_the_stack_with_no_layer": 0.111}, "left_out_of_the_mean_because": "the gap was under 0.2 eV", "r2SCAN": {"vacuum_step_hafnia_less_silica_eV": -1.129, "slab_gap_eV": 0.026, "highest_filled_state_shares": {"Si": 0.04, "O": 0.95, "Hf": 0.0, "Sn": 0.0}, "lowest_empty_state_shares": {"Si": 0.02, "O": 0.62, "Hf": 0.01, "Sn": 0.35}, "threshold_shift_V": -0.43, "largest_force_left_eV_per_angstrom": 0.695, "dopants": {"Sn": {"effective_coordination_number": 4.52, "oxygen_bond_angstrom": 2.02, "share_of_its_oxygens_on_Si": 0.44, "share_of_its_oxygens_on_Hf": 0.78}}, "Si_O_Si_bridges": 41, "oxygens_on_one_Si": 14, "O_O_bonds": 0}, "structure_from_the_learned_potentials": {"cell_angstrom": [10.5, 10.5, 28.0], "elements": "Si O Si O Si O Si Si O O O Si O Si O O O Si O O O O Si O Si O O O O Si O O O O O O Si Si Si Si Si O O O O O Si O O O O O O O O O Si O O O Si Si O O O Si O Si O O Si Si O O Hf Hf O O Hf O Hf O O O O Hf Hf O Hf O Hf O O Hf O O O O O Hf O Hf O O O O Hf O O O O Hf O O Hf O O Hf Hf O O Hf O Hf Hf O Hf O O O Hf O O O Hf O O O O O O Hf Hf O Sn O O O O O Sn O O Sn Sn O", "tags": "010100001111110111111101100110010010111010000111100000100001010011010010121221122121122112221112211121211111221211112211122212121221221222121222111111111111", "positions_angstrom": [[3.743, 9.258, 7.273], [2.713, 3.787, 9.653], [0.996, 9.025, 6.431], [3.785, 1.642, 10.811], [5.669, 6.847, 7.439], [3.729, 0.395, 7.486], [1.188, 6.043, 6.112], [9.689, 3.949, 5.88], [8.097, 9.658, 12.17], [4.19, 7.337, 13.234], [8.494, 3.597, 14.241], [8.683, 0.491, 9.063], [1.232, 8.064, 10.464], [1.498, 3.901, 10.75], [6.398, 7.084, 8.864], [8.877, 6.123, 14.879], [7.351, 7.733, 13.605], [8.237, 4.739, 15.322], [2.011, 4.939, 11.886], [8.597, 9.413, 8.994], [6.148, 5.294, 12.68], [1.318, 2.354, 11.324], [3.985, 4.706, 6.233], [7.094, 2.86, 12.189], [5.582, 8.168, 17.26], [5.349, 4.508, 5.307], [6.988, 3.467, 7.141], [9.101, 0.992, 10.558], [2.627, 0.322, 12.685], [10.188, 5.199, 8.546], [9.614, 4.097, 7.508], [0.173, 9.876, 12.108], [8.946, 6.193, 8.83], [3.477, 3.138, 6.472], [4.084, 5.704, 15.213], [4.702, 2.614, 8.553], [6.469, 4.215, 11.552], [8.139, 8.05, 12.209], [4.088, 2.981, 9.969], [4.295, 1.884, 7.169], [7.873, 2.288, 13.525], [2.595, 9.152, 6.123], [4.532, 5.652, 7.483], [8.241, 4.316, 5.175], [0.747, 9.041, 8.042], [0.223, 4.501, 9.921], [0.549, 8.29, 11.963], [4.464, 0.881, 15.422], [1.664, 7.57, 12.891], [8.18, 1.117, 6.137], [0.695, 7.567, 5.765], [9.844, 1.242, 8.146], [0.072, 10.287, 5.943], [0.232, 5.026, 5.294], [1.907, 0.025, 10.071], [2.716, 5.594, 5.708], [6.854, 4.629, 5.99], [5.634, 1.477, 6.356], [7.288, 1.22, 8.548], [5.033, 3.924, 10.845], [9.772, 1.103, 6.495], [9.281, 0.246, 11.963], [5.046, 8.304, 6.936], [3.22, 8.6, 8.666], [7.344, 4.869, 10.34], [7.585, 6.363, 9.716], [6.85, 6.189, 6.499], [1.76, 9.1, 9.309], [0.929, 5.877, 7.723], [10.278, 2.436, 5.696], [2.344, 1.058, 11.272], [7.044, 1.832, 7.051], [4.196, 8.412, 19.328], [3.045, 3.164, 20.812], [6.305, 0.904, 16.32], [1.796, 6.656, 22.399], [5.9, 4.911, 22.822], [1.962, 1.081, 18.147], [2.725, 3.099, 18.589], [0.65, 4.907, 22.825], [1.797, 3.158, 22.399], [3.702, 3.461, 17.002], [8.294, 3.158, 20.813], [6.965, 1.032, 18.471], [6.96, 1.433, 14.526], [9.708, 8.406, 21.294], [7.046, 3.159, 22.399], [4.627, 6.821, 17.419], [5.259, 4.664, 17.143], [0.652, 8.407, 22.819], [4.459, 8.41, 21.294], [5.574, 10.16, 21.009], [9.497, 1.446, 19.148], [8.168, 6.606, 18.784], [4.92, 9.671, 17.291], [0.652, 1.409, 22.822], [8.294, 6.662, 20.812], [4.174, 1.482, 19.198], [8.912, 4.302, 16.742], [8.358, 8.02, 15.464], [3.093, 4.912, 22.771], [0.194, 5.176, 17.414], [0.322, 6.655, 21.009], [6.164, 7.827, 15.747], [0.899, 3.295, 17.417], [7.701, 9.766, 16.569], [3.39, 10.217, 18.675], [10.311, 10.002, 17.491], [0.324, 3.159, 21.008], [3.043, 10.158, 20.811], [1.352, 6.478, 16.15], [9.709, 4.907, 21.296], [6.308, 2.883, 16.993], [6.936, 4.969, 18.416], [8.51, 10.182, 18.524], [9.154, 1.39, 13.079], [8.344, 1.412, 22.77], [1.795, 10.157, 22.396], [2.656, 7.021, 14.581], [10.096, 8.745, 15.024], [6.798, 8.012, 18.315], [9.709, 1.409, 21.295], [5.901, 1.409, 22.824], [7.045, 6.66, 22.398], [7.941, 2.866, 18.287], [3.094, 8.409, 22.769], [0.243, 1.414, 16.961], [3.093, 1.411, 22.764], [9.234, 8.399, 19.303], [8.34, 4.91, 22.767], [4.459, 4.91, 21.295], [2.022, 8.403, 18.142], [8.344, 8.409, 22.771], [8.293, 10.16, 20.813], [3.115, 6.707, 18.772], [5.573, 3.159, 21.01], [3.044, 6.659, 20.812], [5.902, 8.412, 22.822], [8.788, 1.776, 16.782], [0.32, 10.158, 21.009], [4.235, 4.858, 19.113], [4.461, 1.409, 21.293], [7.047, 10.159, 22.4], [5.573, 6.661, 21.008], [2.821, 0.283, 14.632], [2.496, 8.875, 15.37], [9.431, 7.084, 17.171], [9.67, 7.501, 12.198], [9.574, 5.065, 19.129], [7.459, 7.346, 10.98], [3.312, 6.496, 11.328], [6.625, 5.086, 15.519], [1.174, 1.048, 15.297], [0.698, 8.428, 16.651], [5.727, 6.441, 14.205], [1.747, 5.239, 18.692]]}, "structure_after_r2SCAN": {"cell_angstrom": [10.5, 10.5, 28.0], "elements": "Si O Si O Si O Si Si O O O Si O Si O O O Si O O O O Si O Si O O O O Si O O O O O O Si Si Si Si Si O O O O O Si O O O O O O O O O Si O O O Si Si O O O Si O Si O O Si Si O O Hf Hf O O Hf O Hf O O O O Hf Hf O Hf O Hf O O Hf O O O O O Hf O Hf O O O O Hf O O O O Hf O O Hf O O Hf Hf O O Hf O Hf Hf O Hf O O O Hf O O O Hf O O O O O O Hf Hf O Sn O O O O O Sn O O Sn Sn O", "tags": "010100001111110111111101100110010010111010000111100000100001010011010010121221122121122112221112211121211111221211112211122212121221221222121222111111111111", "positions_angstrom": [[3.743, 9.258, 7.273], [2.658, 3.823, 9.605], [0.996, 9.025, 6.431], [3.766, 1.734, 10.797], [5.669, 6.847, 7.439], [3.729, 0.395, 7.486], [1.188, 6.043, 6.112], [9.689, 3.949, 5.88], [8.053, 9.719, 12.168], [4.079, 7.408, 12.974], [8.212, 3.822, 14.176], [8.69, 0.568, 9.111], [1.358, 8.184, 10.584], [1.461, 3.928, 10.699], [6.398, 7.084, 8.864], [9.307, 6.181, 15.053], [7.474, 7.645, 13.575], [8.233, 5.009, 15.26], [1.921, 5.011, 11.854], [8.692, 9.481, 9.149], [6.135, 5.286, 12.676], [1.296, 2.422, 11.32], [3.985, 4.706, 6.233], [7.015, 2.904, 12.044], [5.181, 8.712, 16.697], [5.349, 4.508, 5.307], [6.988, 3.467, 7.141], [9.048, 1.135, 10.595], [2.579, 0.409, 12.638], [10.188, 5.199, 8.546], [9.614, 4.097, 7.508], [0.116, 10.068, 12.14], [8.946, 6.193, 8.83], [3.477, 3.138, 6.472], [4.171, 5.937, 15.112], [4.702, 2.614, 8.553], [6.401, 4.279, 11.47], [8.182, 8.114, 12.18], [4.055, 3.055, 9.928], [4.295, 1.884, 7.169], [7.694, 2.45, 13.459], [2.595, 9.152, 6.123], [4.532, 5.652, 7.483], [8.241, 4.316, 5.175], [0.747, 9.041, 8.042], [0.173, 4.516, 9.927], [0.537, 8.51, 12.067], [4.138, 1.549, 15.347], [1.626, 7.782, 13.03], [8.18, 1.117, 6.137], [0.695, 7.567, 5.765], [9.844, 1.242, 8.146], [0.072, 10.287, 5.943], [0.232, 5.026, 5.294], [1.894, 0.111, 10.011], [2.716, 5.594, 5.708], [6.854, 4.629, 5.99], [5.634, 1.477, 6.356], [7.288, 1.22, 8.548], [4.954, 4.068, 10.765], [9.772, 1.103, 6.495], [9.176, 0.384, 12.01], [5.046, 8.304, 6.936], [3.22, 8.6, 8.666], [7.322, 4.909, 10.3], [7.594, 6.393, 9.707], [6.85, 6.189, 6.499], [1.78, 9.168, 9.29], [0.929, 5.877, 7.723], [10.278, 2.436, 5.696], [2.328, 1.136, 11.227], [7.044, 1.832, 7.051], [3.929, 8.96, 19.042], [2.738, 3.763, 20.559], [6.038, 1.371, 16.205], [1.489, 7.255, 22.145], [5.592, 5.51, 22.569], [1.616, 1.619, 17.888], [2.349, 3.591, 18.339], [0.343, 5.506, 22.572], [1.49, 3.757, 22.145], [3.482, 4.004, 16.892], [7.988, 3.757, 20.559], [6.622, 1.528, 18.352], [6.678, 1.62, 14.358], [9.401, 9.005, 21.041], [6.74, 3.758, 22.146], [3.827, 7.752, 16.753], [5.093, 5.12, 17.005], [0.345, 9.006, 22.566], [4.152, 9.009, 21.041], [5.267, 10.759, 20.756], [9.243, 2.09, 18.892], [7.835, 7.049, 18.587], [4.728, 10.241, 17.038], [0.345, 2.008, 22.568], [7.986, 7.261, 20.559], [3.838, 2.034, 18.939], [8.69, 4.435, 16.721], [8.003, 8.299, 15.52], [2.786, 5.511, 22.517], [-0.124, 5.682, 17.111], [0.015, 7.254, 20.756], [5.644, 8.461, 15.12], [0.668, 3.818, 17.072], [7.337, 10.026, 16.492], [3.073, 10.762, 18.437], [10.041, 10.543, 17.238], [0.017, 3.758, 20.755], [2.736, 10.757, 20.558], [1.233, 7.045, 16.024], [9.402, 5.506, 21.042], [6.061, 3.387, 16.735], [6.716, 5.267, 18.363], [8.25, 10.778, 18.273], [8.996, 1.521, 13.126], [8.037, 2.011, 22.517], [1.488, 10.756, 22.142], [2.8, 7.461, 14.89], [9.636, 9.068, 14.868], [6.319, 7.862, 17.51], [9.402, 2.008, 21.041], [5.594, 2.008, 22.571], [6.738, 7.258, 22.144], [7.607, 3.362, 18.239], [2.787, 9.008, 22.516], [-0.127, 1.99, 16.709], [2.786, 2.01, 22.51], [8.695, 8.965, 19.032], [8.034, 5.509, 22.514], [4.152, 5.509, 21.042], [1.655, 9.031, 17.978], [8.037, 9.008, 22.517], [7.986, 10.759, 20.56], [2.736, 7.293, 18.508], [5.266, 3.758, 20.757], [2.737, 7.258, 20.559], [5.595, 9.011, 22.568], [8.33, 1.951, 16.622], [0.013, 10.757, 20.755], [4.077, 5.715, 18.786], [4.154, 2.008, 21.04], [6.74, 10.758, 22.146], [5.266, 7.26, 20.754], [2.568, 0.835, 14.54], [2.188, 9.45, 15.218], [9.17, 7.569, 17.081], [9.72, 7.617, 12.118], [9.316, 5.658, 18.891], [7.484, 7.373, 10.979], [2.902, 6.691, 11.561], [6.778, 5.813, 15.514], [0.854, 1.566, 15.06], [0.449, 9.015, 16.375], [5.692, 6.646, 13.962], [1.46, 5.748, 18.396]]}, "run_times": ["melt and quench of 2 cells with the learned potential PET-MAD, 64 runs (156 atoms): 2,024 to 5,084 s each on 4 vCPUs (AMD EPYC, Intel Xeon).", "r²SCAN relaxation, 128 runs (156 atoms): 91 to 918 s each on 16 vCPUs (AMD EPYC, Intel Xeon).", "HSE06 single point, 4 runs (156 atoms): 401 to 711 s each on 16 vCPUs (AMD EPYC, Intel Xeon)."]}